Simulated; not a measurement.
{"formula": "GaSb", "space_group": "F-43m", "property": "point defect", "of": {"defect": "Mg on Ga's site"}, "method": {"name": "HSE06 supercell at one k-point, with the atoms relaxed from where r²SCAN+rVV10 left them after a search in PBEsol, and corrected for its size, with r²SCAN+rVV10's changes of energy in a larger supercell of 128 atoms", "program": "VASP 6.6.1, with our DFT code for the band gap and the permittivities, and pydefect 0.10.1 for the correction", "known_error": "Only two deep acceptors' levels were checked, which were 0.06 and 0.13 eV deeper than measured; those tests had no larger supercell and no relaxation in the hybrid."}, "notes": ["Only the nearest neighbours are listed, so longer bonds may be left out.", "A shallow level's depth isn't the hybrid's own, since the model takes its mass and permittivity from the study in r²SCAN.", "The remaining notes are on the crystal's structure and ground state.", "Without spin–orbit coupling, a narrow gap in r²SCAN+rVV10 of a compound of Sb, Te, Hg or Tl can be too wide as well as too narrow.", "With spin–orbit coupling a gap in r²SCAN+rVV10 is usually too narrow, so it needn't be nearer the real one than the gap without."], "caution": "Some of these results are doubtful; see the notes after them.", "structure": {"cell": {"a": 6.104}, "sites": [["Ga", "4a", 0, 0, 0], ["Sb", "4c", 0.25, 0.25, 0.25]], "relaxed_in": "r²SCAN+rVV10", "starting_structure": "a calculated one from the Materials Project"}, "values": {"host_band_gap_eV": 0.87, "stable_charges": [0, -1], "transition_levels": [{"charges": "0/-1", "above_valence_band_eV": 0.02, "below_conduction_band_eV": 0.86, "kind": "shallow acceptor"}]}, "ground_state": {"method": "r²SCAN+rVV10", "program": "our DFT code", "energy_above_hull_meV_per_atom": 0, "magnetic_order": "none"}, "notes_on_the_results": {"notes": ["Charges from +1 to −1 were calculated, in a supercell of 54 atoms whose images lie 12.9 Å apart. There, at one mean-value k-point, away from Γ, VASP relaxed six defect structures with PBEsol, and then, with r²SCAN+rVV10, the best at each charge that the defect held. A relaxation stops, often at its first step in the second functional, once it is predicted to gain under 4 meV more in the first or 8 meV in the second, and that gain is counted. One that runs out of steps may have up to 50 meV left. The size correction (after Kumagai and Oba) uses a static permittivity of 16.2. Across a direct gap of only 0.52 eV that permittivity may be too large, and so the correction too small.", "VASP then relaxed the perfect cell and two of the defect's structures in HSE06, on the same lattice but without dispersion forces. The perfect cell's atoms hardly moved. The valence-band top is the perfect cell's highest level, moved by r²SCAN's step from its k-point to the true top, and the gap of 0.9 eV is HSE06's by our DFT code. These values leave out spin–orbit coupling, which narrows the ground state's gap by 0.22 eV.", "With r²SCAN+rVV10, VASP also relaxed the states that are stable or nearly so in a larger supercell, of 128 atoms whose images lie 17.3 Å apart, and corrected them likewise. That changed their energies by −0.03 eV at −1. HSE06 wasn't run in that cell, and its energies at those charges are given the same changes.", "As the Fermi level rises through the gap, the defect's charge goes from 0 to −1. (0/−1) is shallow: no deeper state of its hole was found, and a hydrogen-like model with a calculated band mass of 0.31 free-electron masses binds it by roughly 0.016 eV. No positive state was found to be stable in the gap.", "Counting from the valence-band top, the study from r²SCAN+rVV10's energies, in the same gap, has (0/−1) shallow, about 0.016 eV from the valence-band top by a hydrogen-like model.", "At a charge of −1, it has 4 Sb at 2.70 Å, where Ga had 4 Sb at 2.64 Å.", "In HSE06 some of the charge is in a band at a charge of 0, so that state is left out.", "The defect's own relaxation in HSE06 gained 0.00 eV at −1.", "These further numbers aren't settled. A state at a charge of 0 isn't counted, since some of the charge is in a band. If it is counted, then by HSE06's own states, at 0 and −1, (0/−1) lies 0.09 eV above the valence-band top. The energy of so spread a hole depends on the cell. At its one k-point, the perfect crystal's highest filled level lies 0.14 eV below the valence-band top, and the hole gains up to 0.09 eV by exchange with itself."]}, "run_times": {"this_property": ["Our DFT code, r²SCAN single point, 2 runs (2 atoms): 3 s (6×6×6 k-mesh) and 4 s (9×9×9 k-mesh) on 4 vCPUs (AMD EPYC).", "Our DFT code, r²SCAN single point with band energies, 3 runs (2 atoms, 7×7×7 k-mesh): from 3 s (bands at 9 k-points) to 5 s (bands at 83 k-points) on 4 vCPUs (AMD EPYC), summing to 12 s.", "Our DFT code, HSE06 single point with band energies (2 atoms, 7×7×7 k-mesh, bands at 3 k-points): 19 s on 16 vCPUs (AMD EPYC).", "Our DFT code, r²SCAN DFPT Γ-point phonons, permittivity and Born charges with their ground state (2 atoms, 9×9×9 k-mesh, 9×9×9 k-mesh for the density and further k-points of its own for the field's response): 13 s on 4 vCPUs (AMD EPYC).", "pydefect, finite-size charge corrections, 7 runs: 2 to 3 s each on 4 vCPUs, summing to 15 s.", "Its runs, timed or not, include those on the perfect crystal, and the semilocal search for the defect's structures."]}}